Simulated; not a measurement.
{"formula": "Cs2Pa3OsO12", "space_group": "R-3m", "property": "magnetic ground state among collinear orders", "method": {"name": "r²SCAN", "program": "dft", "known_error": "On oxides and halides that come out as metals without a U in our tests, it told rightly whether a magnet has a net moment or is an antiferromagnet in 25 of 44, and gave moments to 32 of 38 that have no magnetic order. Its competing phases and elements may have used any of our builds. Put on one zero, their energies agreed within 0.13 meV per atom in nine of ten, but about one magnetic run in fifty ended in another state."}, "notes": ["The moments are spins alone, and a site's is that within a sphere whose radius is about 0.4 of its atom's shortest bond. That holds only a third to three quarters of a 4d or 5d ion's spin.", "A label such as O1 counts that element's sites, in the structure's order.", "The values with spin–orbit coupling rest on a further run, with no atom moved and the spins started along c. All the others leave it out.", "The polarisation is averaged over about 0.1 eV.", "Few compounds of Pa have been made, so a missing competing phase is likelier than usual.", "Without a U, r²SCAN can turn an insulating oxide or halide with moments into a metal.", "The magnetic orders were compared without spin–orbit coupling, which is strong on Os, and can change which is lowest.", "r²SCAN can give a metal moments that are too large, or that the real one lacks, and can choose the wrong order."], "caution": "Some of these results are doubtful; see the notes after them.", "structure": {"cell": {"a": 7.975, "c": 18.932}, "sites": [["Cs", "6c", 0, 0, 0.3778], ["Pa", "9d", 0.5, 0, 0.5], ["Os", "3a", 0, 0, 0], ["O", "18h", 0.1119, 0.8881, 0.9443], ["O", "18h", 0.1277, 0.8723, 0.193]], "relaxed_in": "r²SCAN", "starting_structure": "a calculated one from the Alexandria database"}, "values": {"magnetic_order": "ferromagnetic", "kind_of_order_is_decided_in_this_method": false, "net_moment_μB_per_formula_unit": 1.0, "magnetisation_T": 0.034, "site_moments_μB": {"Os": 0.4, "O1": 0.04}, "spin_polarisation_at_fermi_level_percent": 100, "whole_band_gap_of_the_insulating_spin_eV": 1.54, "with_spin_orbit": {"sizes_of_spin_moments_μB": {"Os": 0.37}, "net_spin_moment_μB_per_formula_unit": 0.91}, "without_it_on_the_same_k_points": {"sizes_of_spin_moments_μB": {"Os": 0.4}, "net_spin_moment_μB_per_formula_unit": 1.0}, "list_of_orders": [{"order": "parallel spins", "energy_meV_per_magnetic_atom": 0}, {"order": "spins opposed in 1/3 of the Os–Os pairs at 7.81 Å", "energy_meV_per_magnetic_atom": 0.1}, {"order": "spins opposed in all of the Os–Os pairs at 7.81 Å", "energy_meV_per_magnetic_atom": 0.5}, {"order": "spins opposed in 2/3 of the Os–Os pairs at 7.81 Å", "energy_meV_per_magnetic_atom": 0.9}]}, "ground_state": {"method": "r²SCAN", "program": "dft", "energy_above_hull_meV_per_atom": 50}, "notes_on_the_results": {"notes": ["By their coarse meshes of k-points, the list's energies can be several meV off.", "The magnetic order is undecided, since the lowest states are too close to rank with confidence. One of them has opposed spins and no net moment, and the values are for another. The spins lie 7.8 Å or more apart and hardly couple, so they would be paramagnetic at all but the lowest temperatures.", "This is the lowest state found from 12 collinear starts. The list's distances and energies, per Os, are from rougher runs with fewer k-points, on one structure close to the final one. With the two compared states relaxed and with the full k-points, the best other state lies 0.2 meV per Os higher.", "A distortion to a lower symmetry strains the crystal by up to 0.2% and shifts atoms by up to 0.09 Å, which is averaged out in the structure that is given. Before that averaging, Os has 6 O (4 at 1.86 and 2 at 1.89 Å).", "The ground state's Fermi level lies about 0.3 eV above a gap of about 0.9 eV, with 1 electron between them for every 18 atoms. It is a half-metal, with its gap in the minority spin.", "Spin–orbit coupling takes the ground state's density of states at the Fermi level from 0.14 to 0.27 per eV per atom."]}}